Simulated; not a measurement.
{"material": "AuPb₂ on 6H-SiC(000-1)", "family": "contacts to silicon carbide", "design": {"semiconductor": "6H-SiC", "face": "(000-1)", "contact": "AuPb2"}, "name": "AuPb₂ on 6H-SiC(000-1)", "semiconductor": "6H-SiC", "semiconductor_face": "(000-1)", "contact": "AuPb2", "contact_structure": "relaxed from COD 9009123", "contact_space_group": "I4/mcm", "spin": "none, so any magnetic order is left out", "terminating_element": null, "segregated_element": null, "method": "Periodic cells of alternating semiconductor and contact, each with two interfaces and its own orientation of the contact, which takes the strain. The learned potential PET-MAD chose each cell's endings and arrangement. Our DFT code then relaxed all but the semiconductor's middle in r²SCAN (PAW, 480 eV). A barrier joins r²SCAN's Fermi level to the bulk's HSE06 band edges through the electrostatic potential in that middle, with spin–orbit coupling in the valence edge. It is the named face's, and the interface energy is the mean of that face's and the opposite one's. The interface energy is against the bulk semiconductor and the strained contact, whose strain energy is the learned potential's, at the chemical potentials given, which are in the middle of any range that is left free, and against the pure element for any added atoms. That with no reservoir has each cell at the potentials that favour it least, of those that the two crystals allow. A relaxation has settled once its forces are under 0.12 eV/Å and the next step promises under 0.03 eV, or once they are under 0.35 eV/Å and two steps have gained under 0.03 eV.", "check_against_measurements": {"summary": "This method failed its comparison with measurements on such contacts. Against 8 published barriers of cleanly laid or reacted contacts on bare 6H-SiC, it was 0.39 eV off (root mean square), and 0.18 eV too high on average. Seven more, on oxygen-covered 3C-SiC, were 0.71 eV too low. Over all 15, the difference between two contacts was 0.51 eV off, which is worse than the 0.41 eV of predicting none, and had the right sign in only 12 of 23 pairs that differ by 0.2 eV or more. Most compounds, and interface energies, are unchecked. The calculated gaps are 0.11 to 0.14 eV under the measured ones in Hara's thesis (Kyoto University). So these values are this method's, and aren't known to be a real contact's.", "properties": {}}, "notes": ["with one cell, the barrier is that of the arrangement found, and another search could give a different one", "on this polar face the barrier is rough, as the potential's slope in the semiconductor's middle is followed in a straight line to the face", "every interface is clean and at 0 K; the search lets the outer 3 to 4 Å of each crystal mix, which for a reactive metal can take up most or all of the contact, as that may be only 11 Å thick", "the search is short and can miss the lowest arrangement, and the barriers have no image lowering or band bending", "the k-mesh is shifted to leave out the zone's centre, so states at a band's very edge aren't sampled; a negative barrier means that the Fermi level lies in the band, and its size is rough", "VASP supplied the band edges' small steps from the k-mesh to the true extrema, and the spin–orbit shift", "the search could add or remove outer atoms, so the element that meets the contact needn't be the one that usually ends this face"], "electron_barrier_eV": 1.71, "hole_barrier_eV": 1.19, "hse06_band_gap_eV": 2.91, "interface_energy_J_per_m2": 1.71, "interface_energy_with_no_reservoir_J_per_m2": 1.98, "values_are": "means over the cells", "cells_without_a_result": 0, "barrier_standard_error_eV": 0.27, "barrier_standard_error_is": "from the 0.27 eV by which such a contact's cells usually scatter", "chemical_potentials_against_the_elements_eV": {"Si": -0.36, "C": -0.36, "Au": -0.12, "Pb": -0.06}, "cells": [{"contact_face": "(110)", "contact_strains_percent": [6.9, 2.0], "area_angstrom2": 32.8, "formula": "C32Au7Pb13Si35", "electron_barrier_eV": 1.71, "hole_barrier_eV": 1.19, "interface_energy_J_per_m2": 1.71, "rough_electron_barrier_at_the_opposite_face_eV": 1.28, "k_mesh": [6, 6, 1], "largest_force_eV_per_angstrom": 0.063, "relaxation_settled": true, "thickest_mixed_layer_angstrom": 0.0, "contact_atoms": 20, "contact_atoms_over_3.6_angstrom_from_the_semiconductors": 13, "structure_from_the_learned_potential": {"lattice_angstrom": [[6.153, 0.0, 0.0], [3.077, 5.329, 0.0], [-2.154, -1.659, 38.599]], "species": ["Pb", "Pb", "Au", "Au", "Si", "Si", "Si", "Si", "C", "C", "C", "C", "Si", "Si", "Si", "Si", "C", "C", "C", "C", "Si", "Si", "Si", "Si", "C", "C", "C", "C", "Si", "Si", "Si", "Si", "C", "C", "C", "C", "Si", "Si", "Si", "Si", "C", "C", "C", "C", "Si", "Si", "Si", "Si", "C", "C", "C", "C", "Si", "Si", "Si", "Si", "C", "C", "C", "C", "Si", "Si", "Si", "Si", "C", "C", "C", "C", "Si", "Si", "Si", "Pb", "Au", "Pb", "Pb", "Pb", "Au", "Au", "Pb", "Pb", "Pb", "Pb", "Au", "Au", "Pb", "Pb", "Pb"], "cartesian_positions_angstrom": [[4.624, 4.412, -13.089], [6.137, 1.807, -13.091], [7.71, 4.459, -12.868], [3.044, 1.763, -12.869], [7.69, 4.441, -10.426], [3.08, 1.78, -10.428], [6.155, 1.778, -10.364], [4.614, 4.446, -10.363], [4.611, 0.887, -9.771], [3.071, 3.554, -9.771], [6.157, 3.558, -9.754], [1.546, 0.895, -9.756], [4.613, 0.889, -7.875], [3.074, 3.553, -7.875], [6.156, 3.556, -7.863], [1.542, 0.892, -7.864], [4.614, 2.666, -7.254], [3.077, 5.33, -7.254], [6.155, 5.331, -7.246], [7.692, 2.667, -7.246], [0.001, 0.001, -5.354], [1.54, 2.666, -5.349], [6.155, 5.33, -5.349], [4.616, 2.665, -5.353], [4.616, 0.889, -4.721], [6.154, 3.553, -4.721], [1.539, 0.889, -4.721], [3.078, 3.554, -4.721], [4.615, 0.888, -2.831], [6.153, 3.553, -2.831], [1.538, 0.888, -2.831], [3.077, 3.553, -2.831], [3.077, 1.776, -2.204], [4.615, 4.441, -2.204], [6.153, 1.776, -2.204], [7.692, 4.441, -2.204], [3.077, 1.776, -0.317], [4.615, 4.441, -0.317], [6.153, 1.776, -0.317], [7.692, 4.441, -0.317], [0.0, 0.0, 0.307], [1.538, 2.664, 0.307], [6.153, 5.329, 0.307], [4.615, 2.664, 0.307], [0.0, 0.0, 2.2], [1.538, 2.664, 2.2], [6.153, 5.329, 2.2], [4.615, 2.664, 2.2], [3.077, 1.776, 2.831], [4.615, 4.441, 2.831], [6.153, 1.776, 2.831], [7.692, 4.441, 2.831], [3.076, 1.766, 4.717], [4.62, 4.442, 4.718], [6.153, 1.775, 4.729], [7.685, 4.442, 4.718], [4.616, 0.886, 5.359], [6.153, 3.551, 5.361], [1.537, 0.886, 5.359], [3.076, 3.548, 5.31], [3.074, 3.541, 7.175], [1.555, 0.873, 7.268], [4.596, 0.874, 7.269], [6.152, 3.574, 7.273], [3.075, 5.301, 7.839], [3.076, 0.001, 7.87], [4.601, 2.668, 7.85], [1.548, 2.666, 7.85], [3.079, 4.943, 9.69], [1.824, 2.84, 9.708], [4.33, 2.846, 9.71], [3.092, 0.105, 10.363], [6.148, 1.706, 10.92], [3.176, 4.934, 13.155], [6.413, 3.271, 13.313], [3.252, 1.391, 14.529], [6.255, 1.348, 15.59], [4.772, 4.092, 15.682], [7.874, 4.027, 16.398], [4.66, 2.216, 18.047], [1.835, 0.634, 18.034], [7.848, 4.136, 19.697], [4.765, 4.098, 20.414], [6.364, 1.464, 20.454], [3.257, 1.457, 21.56], [3.192, 4.968, 22.857], [6.349, 3.264, 22.864]]}, "structure_relaxed_in_r2scan": {"lattice_angstrom": [[6.153, 0.0, 0.0], [3.077, 5.329, 0.0], [-2.189, -1.655, 38.56]], "species": ["Pb", "Pb", "Au", "Au", "Si", "Si", "Si", "Si", "C", "C", "C", "C", "Si", "Si", "Si", "Si", "C", "C", "C", "C", "Si", "Si", "Si", "Si", "C", "C", "C", "C", "Si", "Si", "Si", "Si", "C", "C", "C", "C", "Si", "Si", "Si", "Si", "C", "C", "C", "C", "Si", "Si", "Si", "Si", "C", "C", "C", "C", "Si", "Si", "Si", "Si", "C", "C", "C", "C", "Si", "Si", "Si", "Si", "C", "C", "C", "C", "Si", "Si", "Si", "Pb", "Au", "Pb", "Pb", "Pb", "Au", "Au", "Pb", "Pb", "Pb", "Pb", "Au", "Au", "Pb", "Pb", "Pb"], "cartesian_positions_angstrom": [[4.611, 4.414, -13.105], [6.138, 1.8, -13.104], [7.718, 4.473, -12.833], [3.033, 1.751, -12.839], [7.686, 4.44, -10.406], [3.079, 1.779, -10.41], [6.151, 1.78, -10.377], [4.615, 4.441, -10.376], [4.609, 0.886, -9.77], [3.07, 3.551, -9.771], [6.157, 3.557, -9.754], [1.544, 0.893, -9.763], [4.611, 0.887, -7.874], [3.073, 3.551, -7.874], [6.156, 3.556, -7.866], [1.542, 0.891, -7.87], [4.614, 2.665, -7.252], [3.076, 5.329, -7.254], [6.153, 5.33, -7.242], [7.691, 2.665, -7.243], [-0.0, 0.0, -5.354], [1.538, 2.665, -5.35], [6.153, 5.33, -5.35], [4.615, 2.665, -5.353], [4.616, 0.889, -4.722], [6.153, 3.553, -4.721], [1.538, 0.888, -4.72], [3.077, 3.553, -4.722], [4.615, 0.888, -2.831], [6.153, 3.553, -2.831], [1.538, 0.888, -2.831], [3.077, 3.553, -2.831], [3.077, 1.776, -2.204], [4.615, 4.441, -2.204], [6.153, 1.776, -2.204], [7.692, 4.441, -2.204], [3.077, 1.776, -0.317], [4.615, 4.441, -0.317], [6.153, 1.776, -0.317], [7.692, 4.441, -0.317], [0.0, 0.0, 0.307], [1.538, 2.664, 0.307], [6.153, 5.329, 0.307], [4.615, 2.664, 0.307], [0.0, 0.0, 2.2], [1.538, 2.664, 2.2], [6.153, 5.329, 2.2], [4.615, 2.664, 2.2], [3.077, 1.776, 2.831], [4.615, 4.441, 2.831], [6.153, 1.776, 2.831], [7.692, 4.441, 2.831], [3.077, 1.767, 4.718], [4.622, 4.444, 4.718], [6.154, 1.776, 4.731], [7.685, 4.444, 4.719], [4.616, 0.887, 5.36], [6.154, 3.552, 5.361], [1.538, 0.887, 5.359], [3.077, 3.55, 5.306], [3.077, 3.546, 7.161], [1.555, 0.876, 7.267], [4.599, 0.876, 7.268], [6.154, 3.572, 7.271], [3.077, 5.302, 7.843], [3.077, 0.002, 7.879], [4.6, 2.671, 7.847], [1.555, 2.671, 7.846], [3.085, 4.941, 9.695], [1.834, 2.838, 9.707], [4.329, 2.85, 9.712], [3.084, 0.076, 10.344], [6.155, 1.722, 10.892], [3.196, 4.974, 13.206], [6.375, 3.274, 13.345], [3.298, 1.397, 14.532], [6.257, 1.346, 15.634], [4.741, 4.089, 15.668], [7.852, 4.016, 16.393], [4.69, 2.255, 18.06], [1.834, 0.598, 18.026], [7.841, 4.138, 19.72], [4.729, 4.093, 20.424], [6.407, 1.472, 20.444], [3.271, 1.441, 21.491], [3.184, 4.981, 22.82], [6.328, 3.256, 22.81]]}}], "notes_on_the_results": {"notes": ["the search could add or remove atoms at the chemical potentials given, as if from a reservoir, and the interface energy includes what that gained; had the two crystals been their only source, with pure elements left over, the same cells would give 1.98 J/m², or less if those elements reacted in turn"]}, "run_times": ["structure search with the learned potential PET-MAD, 3 runs (87 to 182 atoms): 379 to 847 s each on 16 vCPUs (AMD EPYC, Intel Xeon).", "r²SCAN relaxation in our DFT code (87 atoms): 107 s on 16 vCPUs (Intel Xeon).", "r²SCAN single point in our DFT code (87 atoms): 243 s on 16 vCPUs (Intel Xeon)."]}